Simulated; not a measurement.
{"series": "Guests at the coincidence interface of Rh(111) with O-terminated α-quartz SiO2(0001)", "what_changes": "the guest", "about": "These values are gathered from the members' own records, and the series may have further members that aren't given here. A pair of members is compared in the methods that have both. The methods disagree on it if two put it in opposite orders, each by more than any stated margin, and it's otherwise too close to tell if one is within that margin. Signs are counted likewise. A percentage is null where the mean size is within the margin. Agreement between methods doesn't show that they're right.", "quantities": [{"quantity": "segregation energy, in eV: the guest's lowest form at the interface less its lowest in the bulk, so negative where it's bound", "methods_and_checks": [{"for": ["H", "B", "C", "N", "O", "F", "Mg", "Al", "Si", "P", "S", "Cl", "Ni", "Cu", "Zn", "Ge", "Zr", "Nb", "Mo", "Ru", "Pd", "In", "Sn", "Ta", "W", "Pt"], "about": "r²SCAN relaxations, from a learned potential's search, with the other methods as single points on those structures, scaled to their own lattices. They're at 0 K, with one guest in a small periodic cell. In our tests on 6 cases at interfaces, twice the area moved the lowest segregation energy by 0.04 eV on average (8% of the mean size, and at most 0.11 eV), and the change in the work of separation by 0.07 eV on average (8% of the mean size, and at most 0.18 eV). Harder searches on other potentials found a form over 0.05 eV lower, in the bulk or at the interface, in none of 20 random cases, and on the faces in 4 of 20. None of those tests had a compound wire or SiO2. Too few measurements could be compared to pass or fail our segregation energies at interfaces. Against the only one, a loosely measured enthalpy at Al's interface with Al₂O₃, r²SCAN bound the guest too weakly, by 57% of the measured size."}, {"for": ["Cr", "Mn"], "about": "r²SCAN relaxations, from a learned potential's search, with the other methods as single points on those structures, scaled to their own lattices. They're at 0 K, with one guest in a small periodic cell. In our tests on 6 cases at interfaces, twice the area moved the lowest segregation energy by 0.04 eV on average (8% of the mean size, and at most 0.11 eV), and the change in the work of separation by 0.07 eV on average (8% of the mean size, and at most 0.18 eV). Harder searches on other potentials found a form over 0.05 eV lower, in the bulk or at the interface, in none of 20 random cases, and on the faces in 4 of 20. None of those tests had a compound wire or SiO2. Too few measurements could be compared to pass or fail our segregation energies at interfaces. Against the only one, a loosely measured enthalpy at Al's interface with Al₂O₃, r²SCAN bound the guest too weakly, by 57% of the measured size."}], "members": [{"member": "H", "r²SCAN": -1.46, "PBEsol": -1.65, "RPBE": -1.94}, {"member": "B", "note": "A form that counts at the interface moves three or more of the host's atoms by over 0.6 Å in this narrow cell, so its energy may depend on the coverage. ", "r²SCAN": -3.12, "PBEsol": -3.16, "RPBE": -3.28}, {"member": "C", "r²SCAN": -0.99, "PBEsol": -1.44, "RPBE": -1.51}, {"member": "N", "note": "In PBEsol and RPBE, at the interface, there's no value. Another form or spin state lies over 0.05 eV below r²SCAN's lowest there, in those methods.", "r²SCAN": -1.1}, {"member": "O", "r²SCAN": -2.04, "PBEsol": -2.29, "RPBE": -2.05}, {"member": "F", "note": "A form at the interface that relaxed about 0.2 eV lower isn't counted, since in it the materials mixed.", "r²SCAN": -3.03, "PBEsol": -3.22, "RPBE": -2.99}, {"member": "Mg", "note": "A form that counts at the interface moves three or more of the host's atoms by over 0.6 Å in this narrow cell, so its energy may depend on the coverage. ", "r²SCAN": -2.94, "PBEsol": -2.59, "RPBE": -2.47}, {"member": "Al", "note": "A form that counts at the interface moves three or more of the host's atoms by over 0.6 Å in this narrow cell, so its energy may depend on the coverage. In RPBE, at the interface, there's no value. Another form or spin state lies over 0.05 eV below r²SCAN's lowest there, in that method.", "r²SCAN": -2.52, "PBEsol": -2.47}, {"member": "Si", "note": "A form that counts at the interface moves three or more of the host's atoms by over 0.6 Å in this narrow cell, so its energy may depend on the coverage. ", "r²SCAN": -2.99, "PBEsol": -2.79, "RPBE": -3.13}, {"member": "P", "note": "In a form that counts at the interface, the pushed Rh atom lies 4.5 Å from the guest. So they're nearly two separate defects, which may gain more by parting further than was allowed. A form that counts at the interface moves three or more of the host's atoms by over 0.6 Å in this narrow cell, so its energy may depend on the coverage. ", "r²SCAN": -1.99, "PBEsol": -1.7, "RPBE": -2.04}, {"member": "S", "r²SCAN": -1.95, "PBEsol": -1.97, "RPBE": -1.91}, {"member": "Cl", "note": "A form at the interface that relaxed about 0.5 eV lower isn't counted, since in it the materials mixed.", "r²SCAN": -3.0, "PBEsol": -2.85, "RPBE": -2.82}, {"member": "Cr", "r²SCAN": -2.22, "PBEsol": -1.68, "RPBE": -1.88}, {"member": "Mn", "r²SCAN": -1.67, "PBEsol": -1.59, "RPBE": -1.64}, {"member": "Ni", "r²SCAN": -1.14, "PBEsol": -0.79, "RPBE": -0.86}, {"member": "Cu", "r²SCAN": -0.55, "PBEsol": -0.63, "RPBE": -0.63}, {"member": "Zn", "r²SCAN": -0.84, "PBEsol": -0.95, "RPBE": -0.94}, {"member": "Ge", "note": "A form that counts at the interface moves three or more of the host's atoms by over 0.6 Å in this narrow cell, so its energy may depend on the coverage. ", "r²SCAN": -0.9, "PBEsol": -0.86, "RPBE": -1.19}, {"member": "Zr", "r²SCAN": -3.61, "PBEsol": -3.64, "RPBE": -3.45}, {"member": "Nb", "note": "A form that counts at the interface moves three or more of the host's atoms by over 0.6 Å in this narrow cell, so its energy may depend on the coverage. ", "r²SCAN": -2.46, "PBEsol": -2.29, "RPBE": -2.55}, {"member": "Mo", "r²SCAN": -1.08, "PBEsol": -1.06, "RPBE": -1.0}, {"member": "Ru", "r²SCAN": -0.24, "PBEsol": -0.21, "RPBE": -0.27}, {"member": "Pd", "r²SCAN": -0.53, "PBEsol": -0.51, "RPBE": -0.54}, {"member": "In", "r²SCAN": -1.15, "PBEsol": -1.11, "RPBE": -1.08}, {"member": "Sn", "r²SCAN": -0.92, "PBEsol": -0.96, "RPBE": -0.89}, {"member": "Ta", "note": "A form that counts at the interface moves three or more of the host's atoms by over 0.6 Å in this narrow cell, so its energy may depend on the coverage. ", "r²SCAN": -2.46, "PBEsol": -2.28, "RPBE": -2.56}, {"member": "W", "r²SCAN": -1.13, "PBEsol": -1.1, "RPBE": -1.04}, {"member": "Pt", "r²SCAN": -0.14, "PBEsol": -0.14, "RPBE": -0.17}], "agreement": {"margin": 0.05, "PBEsol against r²SCAN": {"on_each_member's_sign": {"agree": 27, "disagree": 0}, "on_each_pair's_order": {"agree": 318, "disagree": 13, "too_close_to_tell": 20}, "mean_difference": 0.0422, "mean_absolute_difference_as_percent_of_the_mean_size": 8.4, "mean_absolute_difference_in_changes_between_members_as_percent_of_their_mean_size": 19.3}, "RPBE against r²SCAN": {"on_each_member's_sign": {"agree": 26, "disagree": 0}, "on_each_pair's_order": {"agree": 292, "disagree": 16, "too_close_to_tell": 17}, "mean_difference": -0.0108, "mean_absolute_difference_as_percent_of_the_mean_size": 8.8, "mean_absolute_difference_in_changes_between_members_as_percent_of_their_mean_size": 20.1}}}, {"quantity": "change in the ideal work of separation, in eV for each guest, when the interface is parted into two free faces, with the guest on the face of the wire", "methods_and_checks": [{"for": ["H", "B", "C", "N", "O", "F", "Mg", "Al", "Si", "P", "S", "Cl", "Ni", "Cu", "Zn", "Ge", "Zr", "Nb", "Mo", "Ru", "Pd", "In", "Sn", "Ta", "W"], "about": "r²SCAN relaxations, from a learned potential's search, with the other methods as single points on those structures, scaled to their own lattices. They're at 0 K, with one guest in a small periodic cell. In our tests on 6 cases at interfaces, twice the area moved the lowest segregation energy by 0.04 eV on average (8% of the mean size, and at most 0.11 eV), and the change in the work of separation by 0.07 eV on average (8% of the mean size, and at most 0.18 eV). Harder searches on other potentials found a form over 0.05 eV lower, in the bulk or at the interface, in none of 20 random cases, and on the faces in 4 of 20. None of those tests had a compound wire or SiO2. This sort missed its lab check, of the sign of a guest's effect on adhesion. With the guest in the lowest form that counted on either face, r²SCAN (in some cases r²SCAN+rVV10) had the right sign in 12 of 13 cases where it lowers a measured adhesion, and in 6 of 11 where it raises one (3 of 11 before we found values on oxides' faces unsound, and stopped counting them). With the guest kept on the wire's face those were 9 of 13 and 9 of 11. Most of the measurements are loose, and a bare face can be far more reactive than a real one."}, {"for": ["Cr", "Mn"], "about": "r²SCAN relaxations, from a learned potential's search, with the other methods as single points on those structures, scaled to their own lattices. They're at 0 K, with one guest in a small periodic cell. In our tests on 6 cases at interfaces, twice the area moved the lowest segregation energy by 0.04 eV on average (8% of the mean size, and at most 0.11 eV), and the change in the work of separation by 0.07 eV on average (8% of the mean size, and at most 0.18 eV). Harder searches on other potentials found a form over 0.05 eV lower, in the bulk or at the interface, in none of 20 random cases, and on the faces in 4 of 20. None of those tests had a compound wire or SiO2. This sort missed its lab check, of the sign of a guest's effect on adhesion. With the guest in the lowest form that counted on either face, r²SCAN (in some cases r²SCAN+rVV10) had the right sign in 12 of 13 cases where it lowers a measured adhesion, and in 6 of 11 where it raises one (3 of 11 before we found values on oxides' faces unsound, and stopped counting them). With the guest kept on the wire's face those were 9 of 13 and 9 of 11. Most of the measurements are loose, and a bare face can be far more reactive than a real one."}], "members": [{"member": "H", "note": "In r²SCAN, on the faces, the cell without the guest is magnetic, which may be an artefact. So its faces are metastable, and the value of a guest that disturbs them is unsure by up to about 3.2 eV. The clean cell has one extra Rh atom in a pocket of the oxide, which the cut leaves as a loosely bound adatom. The bare oxygen-rich face is far more reactive than a real one, and the lowest way of pairing its oxygens wasn't searched for.", "r²SCAN": -0.81, "PBEsol": -0.79, "RPBE": -0.08}, {"member": "B", "note": "A form that counts at the interface moves three or more of the host's atoms by over 0.6 Å in this narrow cell, so its energy may depend on the coverage. A form on the faces that relaxed about 0.2 eV lower isn't counted, since in it the guest and another defect lie apart. In r²SCAN, on the faces, the cell without the guest is magnetic, which may be an artefact. So its faces are metastable, and the value of a guest that disturbs them is unsure by up to about 3.2 eV. The clean cell has one extra Rh atom in a pocket of the oxide, which the cut leaves as a loosely bound adatom. The bare oxygen-rich face is far more reactive than a real one, and the lowest way of pairing its oxygens wasn't searched for.", "r²SCAN": 1.58, "PBEsol": 1.4, "RPBE": 2.07}, {"member": "C", "note": "In r²SCAN, on the faces, the cell without the guest is magnetic, which may be an artefact. So its faces are metastable, and the value of a guest that disturbs them is unsure by up to about 3.2 eV. The clean cell has one extra Rh atom in a pocket of the oxide, which the cut leaves as a loosely bound adatom. The bare oxygen-rich face is far more reactive than a real one, and the lowest way of pairing its oxygens wasn't searched for.", "r²SCAN": -1.18, "PBEsol": -0.87, "RPBE": -0.39}, {"member": "N", "note": "In PBEsol and RPBE, at the interface, there's no value. Another form or spin state lies over 0.05 eV below r²SCAN's lowest there, in those methods. In r²SCAN, on the faces, the cell without the guest is magnetic, which may be an artefact. So its faces are metastable, and the value of a guest that disturbs them is unsure by up to about 3.2 eV. The clean cell has one extra Rh atom in a pocket of the oxide, which the cut leaves as a loosely bound adatom. The bare oxygen-rich face is far more reactive than a real one, and the lowest way of pairing its oxygens wasn't searched for.", "r²SCAN": -1.11}, {"member": "O", "note": "In r²SCAN, on the faces, the cell without the guest is magnetic, which may be an artefact. So its faces are metastable, and the value of a guest that disturbs them is unsure by up to about 3.2 eV. The clean cell has one extra Rh atom in a pocket of the oxide, which the cut leaves as a loosely bound adatom. The bare oxygen-rich face is far more reactive than a real one, and the lowest way of pairing its oxygens wasn't searched for.", "r²SCAN": -1.18, "PBEsol": -1.25, "RPBE": -1.17}, {"member": "F", "note": "A form at the interface that relaxed about 0.2 eV lower isn't counted, since in it the materials mixed. In r²SCAN, on the faces, the cell without the guest is magnetic, which may be an artefact. So its faces are metastable, and the value of a guest that disturbs them is unsure by up to about 3.2 eV. The clean cell has one extra Rh atom in a pocket of the oxide, which the cut leaves as a loosely bound adatom. The bare oxygen-rich face is far more reactive than a real one, and the lowest way of pairing its oxygens wasn't searched for.", "r²SCAN": -1.2, "PBEsol": -1.46, "RPBE": -1.4}, {"member": "Mg", "note": "A form that counts at the interface moves three or more of the host's atoms by over 0.6 Å in this narrow cell, so its energy may depend on the coverage. In r²SCAN, on the faces, the cell without the guest is magnetic, which may be an artefact. So its faces are metastable, and the value of a guest that disturbs them is unsure by up to about 3.2 eV. The clean cell has one extra Rh atom in a pocket of the oxide, which the cut leaves as a loosely bound adatom. The bare oxygen-rich face is far more reactive than a real one, and the lowest way of pairing its oxygens wasn't searched for.", "r²SCAN": 2.23, "PBEsol": 1.7, "RPBE": 1.83}, {"member": "Al", "note": "A form that counts at the interface moves three or more of the host's atoms by over 0.6 Å in this narrow cell, so its energy may depend on the coverage. In RPBE, at the interface, there's no value. Another form or spin state lies over 0.05 eV below r²SCAN's lowest there, in that method. In r²SCAN, on the faces, the cell without the guest is magnetic, which may be an artefact. So its faces are metastable, and the value of a guest that disturbs them is unsure by up to about 3.2 eV. The clean cell has one extra Rh atom in a pocket of the oxide, which the cut leaves as a loosely bound adatom. The bare oxygen-rich face is far more reactive than a real one, and the lowest way of pairing its oxygens wasn't searched for.", "r²SCAN": 2.1, "PBEsol": 1.71}, {"member": "Si", "note": "A form that counts at the interface moves three or more of the host's atoms by over 0.6 Å in this narrow cell, so its energy may depend on the coverage. In r²SCAN, on the faces, the cell without the guest is magnetic, which may be an artefact. So its faces are metastable, and the value of a guest that disturbs them is unsure by up to about 3.2 eV. The clean cell has one extra Rh atom in a pocket of the oxide, which the cut leaves as a loosely bound adatom. The bare oxygen-rich face is far more reactive than a real one, and the lowest way of pairing its oxygens wasn't searched for.", "r²SCAN": 1.72, "PBEsol": 1.36, "RPBE": 2.02}, {"member": "P", "note": "In a form that counts at the interface, the pushed Rh atom lies 4.5 Å from the guest. So they're nearly two separate defects, which may gain more by parting further than was allowed. A form that counts at the interface moves three or more of the host's atoms by over 0.6 Å in this narrow cell, so its energy may depend on the coverage. In r²SCAN, on the faces, the cell without the guest is magnetic, which may be an artefact. So its faces are metastable, and the value of a guest that disturbs them is unsure by up to about 3.2 eV. The clean cell has one extra Rh atom in a pocket of the oxide, which the cut leaves as a loosely bound adatom. The bare oxygen-rich face is far more reactive than a real one, and the lowest way of pairing its oxygens wasn't searched for.", "r²SCAN": -0.38, "PBEsol": -0.67, "RPBE": -0.2}, {"member": "S", "note": "In r²SCAN, on the faces, the cell without the guest is magnetic, which may be an artefact. So its faces are metastable, and the value of a guest that disturbs them is unsure by up to about 3.2 eV. The clean cell has one extra Rh atom in a pocket of the oxide, which the cut leaves as a loosely bound adatom. The bare oxygen-rich face is far more reactive than a real one, and the lowest way of pairing its oxygens wasn't searched for.", "r²SCAN": -3.01, "PBEsol": -3.16, "RPBE": -2.71}, {"member": "Cl", "note": "A form at the interface that relaxed about 0.5 eV lower isn't counted, since in it the materials mixed. In r²SCAN, on the faces, the cell without the guest is magnetic, which may be an artefact. So its faces are metastable, and the value of a guest that disturbs them is unsure by up to about 3.2 eV. The clean cell has one extra Rh atom in a pocket of the oxide, which the cut leaves as a loosely bound adatom. The bare oxygen-rich face is far more reactive than a real one, and the lowest way of pairing its oxygens wasn't searched for.", "r²SCAN": -3.39, "PBEsol": -3.69, "RPBE": -3.17}, {"member": "Cr", "note": "In r²SCAN, on the faces, the cell without the guest is magnetic, which may be an artefact. So its faces are metastable, and the value of a guest that disturbs them is unsure by up to about 3.2 eV. The clean cell has one extra Rh atom in a pocket of the oxide, which the cut leaves as a loosely bound adatom. The bare oxygen-rich face is far more reactive than a real one, and the lowest way of pairing its oxygens wasn't searched for.", "r²SCAN": 1.83, "PBEsol": 1.67, "RPBE": 1.92}, {"member": "Mn", "note": "In r²SCAN, on the faces, the cell without the guest is magnetic, which may be an artefact. So its faces are metastable, and the value of a guest that disturbs them is unsure by up to about 3.2 eV. The clean cell has one extra Rh atom in a pocket of the oxide, which the cut leaves as a loosely bound adatom. The bare oxygen-rich face is far more reactive than a real one, and the lowest way of pairing its oxygens wasn't searched for.", "r²SCAN": 0.81, "PBEsol": 0.89, "RPBE": 1.11}, {"member": "Ni", "note": "In r²SCAN, on the faces, the cell without the guest is magnetic, which may be an artefact. So its faces are metastable, and the value of a guest that disturbs them is unsure by up to about 3.2 eV. The clean cell has one extra Rh atom in a pocket of the oxide, which the cut leaves as a loosely bound adatom. The bare oxygen-rich face is far more reactive than a real one, and the lowest way of pairing its oxygens wasn't searched for.", "r²SCAN": 0.45, "PBEsol": 0.06, "RPBE": 0.29}, {"member": "Cu", "note": "In r²SCAN, on the faces, the cell without the guest is magnetic, which may be an artefact. So its faces are metastable, and the value of a guest that disturbs them is unsure by up to about 3.2 eV. The clean cell has one extra Rh atom in a pocket of the oxide, which the cut leaves as a loosely bound adatom. The bare oxygen-rich face is far more reactive than a real one, and the lowest way of pairing its oxygens wasn't searched for.", "r²SCAN": -0.53, "PBEsol": -0.74, "RPBE": -0.5}, {"member": "Zn", "note": "In r²SCAN, on the faces, the cell without the guest is magnetic, which may be an artefact. So its faces are metastable, and the value of a guest that disturbs them is unsure by up to about 3.2 eV. The clean cell has one extra Rh atom in a pocket of the oxide, which the cut leaves as a loosely bound adatom. The bare oxygen-rich face is far more reactive than a real one, and the lowest way of pairing its oxygens wasn't searched for.", "r²SCAN": -0.42, "PBEsol": -0.68, "RPBE": -0.35}, {"member": "Ge", "note": "A form that counts at the interface moves three or more of the host's atoms by over 0.6 Å in this narrow cell, so its energy may depend on the coverage. In r²SCAN, on the faces, the cell without the guest is magnetic, which may be an artefact. So its faces are metastable, and the value of a guest that disturbs them is unsure by up to about 3.2 eV. The clean cell has one extra Rh atom in a pocket of the oxide, which the cut leaves as a loosely bound adatom. The bare oxygen-rich face is far more reactive than a real one, and the lowest way of pairing its oxygens wasn't searched for.", "r²SCAN": -1.03, "PBEsol": -1.29, "RPBE": -0.6}, {"member": "Zr", "note": "In r²SCAN, on the faces, the cell without the guest is magnetic, which may be an artefact. So its faces are metastable, and the value of a guest that disturbs them is unsure by up to about 3.2 eV. The clean cell has one extra Rh atom in a pocket of the oxide, which the cut leaves as a loosely bound adatom. The bare oxygen-rich face is far more reactive than a real one, and the lowest way of pairing its oxygens wasn't searched for.", "r²SCAN": 3.03, "PBEsol": 2.71, "RPBE": 3.11}, {"member": "Nb", "note": "A form that counts at the interface moves three or more of the host's atoms by over 0.6 Å in this narrow cell, so its energy may depend on the coverage. In r²SCAN, on the faces, the cell without the guest is magnetic, which may be an artefact. So its faces are metastable, and the value of a guest that disturbs them is unsure by up to about 3.2 eV. The clean cell has one extra Rh atom in a pocket of the oxide, which the cut leaves as a loosely bound adatom. The bare oxygen-rich face is far more reactive than a real one, and the lowest way of pairing its oxygens wasn't searched for.", "r²SCAN": 2.34, "PBEsol": 2.05, "RPBE": 2.42}, {"member": "Mo", "note": "In r²SCAN, on the faces, the cell without the guest is magnetic, which may be an artefact. So its faces are metastable, and the value of a guest that disturbs them is unsure by up to about 3.2 eV. The clean cell has one extra Rh atom in a pocket of the oxide, which the cut leaves as a loosely bound adatom. The bare oxygen-rich face is far more reactive than a real one, and the lowest way of pairing its oxygens wasn't searched for.", "r²SCAN": 0.97, "PBEsol": 0.88, "RPBE": 0.86}, {"member": "Ru", "note": "In r²SCAN, on the faces, the cell without the guest is magnetic, which may be an artefact. So its faces are metastable, and the value of a guest that disturbs them is unsure by up to about 3.2 eV. The clean cell has one extra Rh atom in a pocket of the oxide, which the cut leaves as a loosely bound adatom. The bare oxygen-rich face is far more reactive than a real one, and the lowest way of pairing its oxygens wasn't searched for.", "r²SCAN": 0.26, "PBEsol": 0.17, "RPBE": 0.24}, {"member": "Pd", "note": "In r²SCAN, on the faces, the cell without the guest is magnetic, which may be an artefact. So its faces are metastable, and the value of a guest that disturbs them is unsure by up to about 3.2 eV. The clean cell has one extra Rh atom in a pocket of the oxide, which the cut leaves as a loosely bound adatom. The bare oxygen-rich face is far more reactive than a real one, and the lowest way of pairing its oxygens wasn't searched for.", "r²SCAN": -0.53, "PBEsol": -0.64, "RPBE": -0.58}, {"member": "In", "note": "In r²SCAN, on the faces, the cell without the guest is magnetic, which may be an artefact. So its faces are metastable, and the value of a guest that disturbs them is unsure by up to about 3.2 eV. The clean cell has one extra Rh atom in a pocket of the oxide, which the cut leaves as a loosely bound adatom. The bare oxygen-rich face is far more reactive than a real one, and the lowest way of pairing its oxygens wasn't searched for.", "r²SCAN": -0.88, "PBEsol": -1.29, "RPBE": -0.93}, {"member": "Sn", "note": "In r²SCAN, on the faces, the cell without the guest is magnetic, which may be an artefact. So its faces are metastable, and the value of a guest that disturbs them is unsure by up to about 3.2 eV. The clean cell has one extra Rh atom in a pocket of the oxide, which the cut leaves as a loosely bound adatom. The bare oxygen-rich face is far more reactive than a real one, and the lowest way of pairing its oxygens wasn't searched for.", "r²SCAN": -1.19, "PBEsol": -1.48, "RPBE": -1.1}, {"member": "Ta", "note": "A form that counts at the interface moves three or more of the host's atoms by over 0.6 Å in this narrow cell, so its energy may depend on the coverage. In r²SCAN, on the faces, the cell without the guest is magnetic, which may be an artefact. So its faces are metastable, and the value of a guest that disturbs them is unsure by up to about 3.2 eV. The clean cell has one extra Rh atom in a pocket of the oxide, which the cut leaves as a loosely bound adatom. The bare oxygen-rich face is far more reactive than a real one, and the lowest way of pairing its oxygens wasn't searched for.", "r²SCAN": 2.4, "PBEsol": 2.09, "RPBE": 2.47}, {"member": "W", "note": "In r²SCAN, on the faces, the cell without the guest is magnetic, which may be an artefact. So its faces are metastable, and the value of a guest that disturbs them is unsure by up to about 3.2 eV. The clean cell has one extra Rh atom in a pocket of the oxide, which the cut leaves as a loosely bound adatom. The bare oxygen-rich face is far more reactive than a real one, and the lowest way of pairing its oxygens wasn't searched for.", "r²SCAN": 1.04, "PBEsol": 0.93, "RPBE": 0.92}], "agreement": {"margin": 0.05, "PBEsol against r²SCAN": {"on_each_member's_sign": {"agree": 26, "disagree": 0}, "on_each_pair's_order": {"agree": 300, "disagree": 3, "too_close_to_tell": 22}, "mean_difference": -0.208, "mean_absolute_difference_as_percent_of_the_mean_size": 17.1, "mean_absolute_difference_in_changes_between_members_as_percent_of_their_mean_size": 10.0}, "RPBE against r²SCAN": {"on_each_member's_sign": {"agree": 25, "disagree": 0}, "on_each_pair's_order": {"agree": 271, "disagree": 16, "too_close_to_tell": 13}, "mean_difference": 0.126, "mean_absolute_difference_as_percent_of_the_mean_size": 15.6, "mean_absolute_difference_in_changes_between_members_as_percent_of_their_mean_size": 16.0}}}]}